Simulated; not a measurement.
{"formula": "V8Mo", "space_group": "I4/mmm", "property": "Bader charges", "method": {"name": "r²SCAN, with Bader's analysis of the density", "program": "our DFT code", "known_error": "In our tests on over 100 crystals, our DFT code's and VASP's mean charges of an element differed by 0.01 e in the median, and by about 0.3 e at most, in perchlorates, where our DFT code's match a calculation with all the electrons."}, "notes": ["Sites are numbered by element in the order of the structure's list, and are given only where an element's atoms differ by 0.05 e or more.", "A Bader charge is not an oxidation state: in a salt it's usually smaller, and in an alloy it also counts how the atoms share the space.", "Our own script averages the atoms' charges, and gives any maximum of the density on a bond between two like atoms of a non-metal or metalloid to those atoms.", "Electrons between the atoms, as in an electride, count as an atom's unless the density has a maximum there."], "caution": "The crystal's structure or ground state is in some doubt; see the notes after the results.", "values": {"mean_charges_e": {"V": 0.12, "Mo": -0.96}, "charges_of_unlike_sites_e": {"V1": 0.18, "V2": 0.06}, "mean_basin_volumes_Å3": {"V": 13.0, "Mo": 18.8}}, "structure": {"cell": {"a": 9.03, "c": 3.006}, "sites": [["V", "8h", 0.3322, 0.3322, 0], ["V", "8i", 0.3365, 0, 0], ["Mo", "2a", 0, 0, 0]], "relaxed_in": "r²SCAN", "starting_structure": "a calculated one from the Alexandria database"}, "ground_state": {"method": "r²SCAN", "program": "our DFT code", "energy_above_hull_meV_per_atom": 14, "magnetic_order": "antiferromagnetic", "kind_of_order_is_decided_in_this_method": false}, "notes_on_the_results": {"notes": ["The remaining notes are on the crystal's structure and ground state.", "The magnetic order is undecided, since the lowest states are too close to rank with confidence. DFT often gives a metal weak moments that the real one lacks, so this one's may not be real.", "In its magnetic order, a distortion strains the crystal by up to 1.0% and shifts atoms by up to 0.01 Å, which is averaged out in the structure that is given."]}, "run_times": {"this_property": ["Our DFT code, r²SCAN single point with Bader charges (18 atoms, 384 k-points, spin-polarised): 12 min on 16 vCPUs (AMD EPYC)."]}}